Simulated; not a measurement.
{"formula": "CoSb2O6", "space_group": "P4_2/mnm", "property": "sound speeds, the Debye temperature, and rough estimates of the thermal conductivity", "method": {"name": "Christoffel's equation for sound, starting from the crystal as relaxed in LAK", "program": "VASP 6.6.1", "in_general": "The elastic constants, from strained cells in the ground state's own method, give the speeds and the Debye temperature. Cahill's model gives the conductivity of a glass, and Slack's formula a rough one for the crystal, with no scattering calculated and the anharmonicity guessed from Poisson's ratio. In our test on 51 measured crystals, with r²SCAN's elastic constants, Slack's was typically off by a factor of 2.6, either way. The ground state's own program gives the stresses. Our own scripts fit the elastic constants to them, and apply the published formulas."}, "values": {"longitudinal_sound_speed_of_a_polycrystal_in_km/s": null, "shear_sound_speed_of_a_polycrystal_in_km/s": null, "Debye_mean_of_the_sound_speeds_in_km/s": null, "highest_sound_speed_in_any_direction_in_km/s": null, "lowest_sound_speed_in_any_direction_in_km/s": null, "acoustic_impedance_of_a_polycrystal_in_MRayl": null, "Debye_temperature_from_the_elastic_constants_in_K": null, "least_lattice_thermal_conductivity_at_300_K_by_Cahill's_model_in_W/(m_K)": null, "lattice_thermal_conductivity_at_300_K_by_Slack's_formula_in_W/(m_K)": null}, "structure": {"cell": {"a": 4.702, "c": 9.418}, "sites": [["Co", "2a", 0, 0, 0], ["Sb", "4e", 0, 0, 0.3323], ["O", "4f", 0.3102, 0.3102, 0], ["O", "8j", 0.3018, 0.3018, 0.3269]], "relaxed_in": "LAK", "starting_structure": "a measured one from the Crystallography Open Database"}, "notes_on_the_results": {"notes": ["Sound, from the elastic constants by VASP's LAK: not settled, since a strained cell's calculation failed."]}, "run_times": {"this_calculation": ["The learned potential PET-OMat, finite-difference Hessian to precondition DFT's relaxation (36 atoms): 16 s on 4 vCPUs (AMD EPYC).", "VASP, LAK relaxation in a fixed cell for the elastic constants, unfinished (36 atoms, 432 k-points, spin-polarised): 10 h on 32 vCPUs (Intel Xeon).", "Together these used 320 vCPU-hours."]}}